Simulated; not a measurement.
{"formula": "AlSiO3", "space_group": "P-31m", "property": "point defect", "of": {"defect": "Cl on O's site"}, "method": {"name": "HSE06 supercell at one k-point, with the atoms held where r²SCAN left them after a search in PBEsol, and corrected for its size", "program": "VASP 6.6.1, with our DFT code for the band gap and the permittivities, and pydefect 0.10.1 for the correction"}, "notes": ["Charges from +1 to −1 were calculated, in a supercell of 80 atoms whose images lie 9.9 Å apart. There, at one mean-value k-point, away from Γ, VASP relaxed twelve defect structures with PBEsol, and then, with r²SCAN, the best at each charge that the defect held. A relaxation stops, often at its first step in the second functional, once it is predicted to gain under 4 meV more in the first or 8 meV in the second, and that gain is counted. One that runs out of steps may have up to 50 meV left. The size correction (after Kumagai and Oba) uses a static permittivity of 6.7 to 6.8 by axis.", "Only the nearest neighbours are listed, so longer bonds may be left out.", "The remaining notes are on the crystal's structure and ground state.", "The gap in r²SCAN is typically 20 to 30% too narrow, by our tests."], "caution": "Some of these results are doubtful; see the notes after them.", "values": {"host_band_gap_eV": 6.81, "stable_charges": [1, 0, -1], "transition_levels": [{"charges": "+1/0", "above_valence_band_eV": 4.52, "below_conduction_band_eV": 2.3}, {"charges": "0/-1", "above_valence_band_eV": 4.96, "below_conduction_band_eV": 1.85}]}, "structure": {"cell": {"a": 4.712, "c": 5.587}, "sites": [["Al", "2c", "1/3", "2/3", 0], ["Si", "2e", 0, 0, 0.292], ["O", "6k", 0.33, 0, 0.1871]], "relaxed_in": "r²SCAN", "starting_structure": "a calculated one from the Alexandria database"}, "ground_state": {"method": "r²SCAN", "program": "our DFT code", "energy_above_hull_meV_per_atom": 82, "magnetic_order": "none"}, "notes_on_the_results": {"notes": ["VASP then ran HSE06 on three of the defect's structures and on the perfect cell, with the atoms held. Those are the states that were stable in r²SCAN or might become so, and the hybrid hasn't tested any other charge. The valence-band top is the perfect cell's highest level, moved by r²SCAN's step from its k-point to the true top, and the gap of 6.8 eV is HSE06's by our DFT code.", "As the Fermi level rises through the gap, the defect's charge goes from +1 to 0, then −1. (+1/0) lies 4.52 eV above the valence-band top and 2.30 eV below the conduction-band bottom. (0/−1) lies 4.96 eV above the valence-band top and 1.85 eV below the conduction-band bottom.", "Counting from the valence-band top, the study from r²SCAN's energies, in the same gap, has (+1/0) at 4.45 eV; (0/−1) at 5.00 eV.", "At a charge of +1, it has 1 Si at 2.14 Å and 2 Al at 2.44 Å, where O had 1 Si at 1.66 Å and 2 Al at 1.89 Å, and lies 0.6 Å off the site. At a charge of 0, with one unpaired electron and 50% of the atoms' spin on one Si, it has 2 Al at 2.29 Å, 2 O at 2.72 Å and 1 Si at 2.76 Å, where O had 1 Si at 1.66 Å, 2 Al at 1.89 Å and 2 O at 2.73 Å, and lies 0.6 Å off the site, and one Si atom has moved 1.1 Å away from the defect's site. At a charge of −1, it has 2 Al at 2.27 Å and 2 O at 2.73 Å, where O had 1 Si at 1.66 Å, 2 Al at 1.89 Å and 2 O at 2.73 Å (of which 1 Si is now 3.09 Å away), and lies 0.5 Å off the site, and one Si atom has moved 1.4 Å away from the defect's site.", "HSE06 often makes so wide a gap too narrow, by a few tenths of an eV or, in the widest, by over 2 eV, so levels may lie further from one edge or both than is given, and one just inside the true gap may be missed."], "on_the_method": {"known_error": "Twenty donors' levels were 0.13 eV from measured ones on average, but the eight deeper than 0.1 eV were 0.3 off and the worst 1.2."}}, "run_times": {"this_property": ["Our DFT code, r²SCAN single point (10 atoms, 100 k-points): 5 s on 4 vCPUs (AMD EPYC).", "Our DFT code, HSE06 single point with band energies (10 atoms, 4×4×4 k-mesh, bands at 5 k-points): 12 s on 16 vCPUs (AMD EPYC).", "Our DFT code, r²SCAN single point with band energies (10 atoms, 6×6×6 k-mesh, bands at 4 k-points): 6 s on 4 vCPUs (AMD EPYC).", "Our DFT code, r²SCAN DFPT Γ-point phonons, permittivity and Born charges with their ground state (10 atoms, 100 k-points, further k-points of its own for the field's response): 13 s on 16 vCPUs (AMD EPYC).", "pydefect, finite-size charge corrections, 13 runs: 2 to 4 s each on 4 vCPUs, summing to 39 s.", "Its runs, timed or not, include those on the perfect crystal, and the semilocal search for the defect's structures."]}}